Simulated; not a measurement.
{"formula": "TaNi4Ir", "space_group": "F-43m", "property": "plasma frequency and Fermi velocity", "method": {"name": "r²SCAN", "program": "The DFT code and BoltzTraP2 26.3.1", "known_error": "In our tests on 28 metals, its plasma frequencies missed the measured ones by 13% in the median and were mostly too high, most of all in the magnets Fe and FeSn, at 1.7 and 2.6 times the measured."}, "notes": ["BoltzTraP2 interpolated the bands from 256 irreducible k-points. The sums over the Fermi surface are at 300 K, without spin–orbit coupling. The plasma frequency is Drude's, unscreened. All electrons are taken to have one mean free path λ, which isn't calculated. Correlations that make electrons heavier are left out.", "These are the figures of the magnetic order that is given, and can change much with that order."], "caution": "The crystal's structure or ground state is in some doubt; see the notes after the results.", "structure": {"cell": {"a": 6.597}, "sites": [["Ta", "4a", 0, 0, 0], ["Ni", "16e", 0.624, 0.624, 0.624], ["Ir", "4c", 0.25, 0.25, 0.25]], "relaxed_in": "r²SCAN", "starting_structure": "a calculated one from the Alexandria database"}, "values": {"plasma_frequency_eV": 3.4, "rms_fermi_velocity_1e5_m_per_s": 3.0, "resistivity_times_mean_free_path_1e-16_ohm_m2": 14.4, "spin_polarisation_of_current_percent": 28}, "ground_state": {"method": "r²SCAN", "program": "dft", "energy_above_hull_meV_per_atom": 13, "magnetic_order": "ferromagnetic"}, "notes_on_the_results": {"notes": ["The mean plasma frequency is 2.72 eV for the majority spin and 2.04 eV for the minority spin, which add in squares. In these sums the two spins have 0.24 and 0.35 states per eV and atom, with root-mean-square velocities of 3.73 and 2.35 × 10⁵ m/s. With one relaxation time, the current's spin polarisation is 28%, in favour of the majority spin.", "The remaining notes are on the crystal's structure and ground state.", "DFT often gives a metal weak moments that the real one lacks, so this one's may not be real."]}, "run_times": {"this_property": ["r²SCAN single point with band energies, 2 runs (6 atoms, 12×12×12 k-mesh, spin-polarised): 25 s (bands at 45 k-points) and 30 s (bands at 104 k-points) on 4 vCPUs (AMD EPYC).", "r²SCAN single point with band energies, 3 runs (6 atoms, 12×12×12 k-mesh, spin-polarised): from 16 s to 21 s (both of those: bands at 320 k-points) on 16 vCPUs (AMD EPYC), summing to 56 s.", "BoltzTraP2, band interpolation and Boltzmann transport, 3 runs (6 atoms): from 7 s (13 bands, 45 irreducible k-points) to 8 s (13 bands, 256 irreducible k-points) on 4 vCPUs (AMD EPYC), summing to 23 s.", "Together these used 20 vCPU-minutes."]}}